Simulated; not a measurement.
{"material": "amorphous B₂O₃ on monolayer WSe₂", "family": "amorphous insulators on monolayer channels", "design": {"channel": "WSe2", "host": "B", "guest": null, "share": 0.3, "nitrogen": 0}, "what": "one periodic stack of amorphous B₂O₃ and monolayer WSe₂, with two interfaces", "formula": "W12B62H8O97Se24", "method": "A stack is periodic, with one perfect trigonal prismatic sheet of 12 formula units between the two faces of a film of the insulator. The film was melted and quenched alone by the learned potential PET-MAD, with every mass set to 25 u, and four hydrogens on each face, which extra anions balance (two H₂O in an oxide). Restraints kept it within 21 Å, the anions apart, and each hydrogen on an anion near its face. That potential, with D3's dispersion, laid the sheet on the film and set the stack's height. Then r²SCAN+rVV10 relaxed its atoms for up to about eight steps at Γ, and r²SCAN at one other k-point lined up the sheet and the film's middle by the potentials at their atoms. The insulator's edges are medians over 6 cells of the glass alone, which PET-MAD quenched and r²SCAN relaxed. They are from PBE0 with 1/ε∞ of exact exchange, in one snapshot of PET-MAD's zero-point and 300 K vibrations. The sheet is cut from the 2H crystal, as r²SCAN+rVV10 relaxes that. Its edges are the free sheet's in HSE06, each moved as spin–orbit coupling moves r²SCAN's. The code is our DFT code, but for the crystal, the spin–orbit shifts and the glass's ε∞, which are VASP's.", "check_against_measurements": {"summary": "This method failed its check, against 20 barriers for holes by photoemission on MoS₂ and WS₂ of one or more layers. A change of insulator was 1.31 eV off (root mean square), where 0.5 was allowed and predicting no change gives 1.28. The values were 1.0 eV off, and the worst, one each of TiO₂ and ZnO, 2.5 eV. Three changes of channel on silica were 0.95 eV off, against 0.57. Six conduction edges by internal photoemission were from 0.4 eV too low to 1.4 eV too high. These figures are from before hydrogen was tethered to the anions in the melt. The channel's gap, which the barrier for electrons subtracts, is unchecked, as are the density, the permittivity and the bonds.", "properties": {}}, "caveats": ["The barriers rest on the dipoles of the film's faces, which the potential and the assumed amount of hydrogen set, and the standard errors leave that out. The potential feels no long-range field, and nothing keeps a film unpolarised. So a stack's barriers are for the film's middle, between faces whose own can differ by 2 eV. An insulator that is grown on a sheet may meet it quite differently, and its screening of the sheet's gap isn't included.", "A stack has a gap if r²SCAN gives it over 0.3 eV at its one k-point. The others are averaged in, and the mean is unsound if they are the majority.", "By our own rule, a cell is partly crystallised if its cations' strongest Bragg peak is over half a perfect crystal's. Glassy ones have 0.15 to 0.4 of it, and some lie between.", "The hybrid's gaps of these glasses can miss those of real films by about 2 eV either way. Silica's is 9.9 eV against a measured 8.9 (Afanas'ev and Stesmans, 2000).", "The quick quench leaves defects in some films, such as molecules of water, or silicon with under four anions."], "this_stack": {"electron_barrier_ev": 2.846, "hole_barrier_ev": 5.775, "r2scan_gap_at_one_k_point_ev": 2.303}, "mean_of_all_stacks": {"electron_barrier_ev": 2.712, "hole_barrier_ev": 5.909, "percent_with_a_gap": 100.0}, "partly_crystallised": false, "strongest_bragg_peak_of_the_cations": 0.143, "closest_pair_across_without_hydrogen": {"atoms": "Se–B", "angstrom": 3.2}, "hydrogens_on_no_anion": 0, "quench_ps": 14.7, "structure_from_learned_potential": {"lattice_angstrom": [[11.424, 0.0, 0.0], [-5.712, 9.894, 0.0], [0.0, 0.0, 27.157]], "sites_fractional": [["W", 0.1597, 0.6493, 0.0599], ["Se", 0.827, 0.3167, 0.999], ["Se", 0.8254, 0.3151, 0.1217], ["W", 0.3262, 0.9824, 0.059], ["Se", 0.9929, 0.6486, 0.9987], ["Se", 0.9938, 0.6503, 0.1213], ["W", 0.1594, 0.1491, 0.0601], ["Se", 0.826, 0.8159, 0.9985], ["Se", 0.8269, 0.8165, 0.1213], ["W", 0.3261, 0.4826, 0.0603], ["Se", 0.9935, 0.1506, 0.9991], ["Se", 0.993, 0.1494, 0.1215], ["W", 0.4924, 0.8157, 0.0597], ["Se", 0.1601, 0.4825, 0.9989], ["Se", 0.1601, 0.4836, 0.1216], ["W", 0.4939, 0.3154, 0.0604], ["Se", 0.1591, 0.983, 0.9983], ["Se", 0.1595, 0.982, 0.1204], ["W", 0.6605, 0.6493, 0.0602], ["Se", 0.3276, 0.3158, 0.9997], ["Se", 0.3263, 0.3154, 0.1215], ["W", 0.8267, 0.983, 0.06], ["Se", 0.4932, 0.6483, 0.999], ["Se", 0.4934, 0.6497, 0.1211], ["W", 0.6593, 0.1496, 0.0598], ["Se", 0.3261, 0.8151, 0.9981], ["Se", 0.3262, 0.8169, 0.1207], ["W", 0.827, 0.4827, 0.0606], ["Se", 0.4937, 0.15, 0.9981], ["Se", 0.4915, 0.1473, 0.1208], ["W", 0.9928, 0.8158, 0.0596], ["Se", 0.661, 0.4823, 0.9996], ["Se", 0.6598, 0.4826, 0.1218], ["W", 0.9932, 0.3167, 0.0605], ["Se", 0.66, 0.9828, 0.9987], ["Se", 0.6588, 0.9826, 0.1207], ["B", 0.9025, 0.5409, 0.5007], ["O", 0.5594, 0.1156, 0.5527], ["B", 0.4473, 0.3631, 0.3173], ["O", 0.4927, 0.7838, 0.4779], ["B", 0.0766, 0.3268, 0.7883], ["O", 0.766, 0.5536, 0.3133], ["B", 0.205, 0.5623, 0.5174], ["O", 0.2418, 0.6909, 0.3002], ["O", 0.0768, 0.1015, 0.8841], ["B", 0.1547, 0.6596, 0.7003], ["O", 0.5164, 0.3094, 0.2956], ["B", 0.5273, 0.8215, 0.5904], ["O", 0.8272, 0.7896, 0.7443], ["B", 0.3474, 0.7735, 0.27], ["B", 0.3358, 0.1134, 0.618], ["O", 0.8705, 0.3078, 0.3622], ["B", 0.9841, 0.6927, 0.8295], ["O", 0.071, 0.4981, 0.3371], ["O", 0.7226, 0.7291, 0.3298], ["O", 0.4305, 0.0627, 0.3849], ["O", 0.2323, 0.377, 0.461], ["B", 0.7437, 0.7726, 0.4485], ["B", 0.7381, 0.5599, 0.4426], ["O", 0.2614, 0.3712, 0.8974], ["B", 0.2204, 0.8718, 0.8538], ["O", 0.8227, 0.0124, 0.5814], ["B", 0.619, 0.1131, 0.5093], ["O", 0.1459, 0.3349, 0.6682], ["O", 0.1113, 0.8102, 0.239], ["B", 0.9602, 0.5993, 0.7442], ["O", 0.2856, 0.5151, 0.3268], ["O", 0.0569, 0.7047, 0.5978], ["O", 0.7728, 0.8951, 0.429], ["O", 0.3834, 0.7154, 0.233], ["B", 0.5734, 0.7595, 0.5087], ["O", 0.3985, 0.6354, 0.7721], ["O", 0.2767, 0.1487, 0.5244], ["O", 0.0828, 0.9568, 0.5569], ["O", 0.8548, 0.6603, 0.8411], ["B", 0.6124, 0.9059, 0.79], ["O", 0.7445, 0.22, 0.4987], ["B", 0.7049, 0.5798, 0.6365], ["B", 0.3256, 0.7962, 0.6942], ["O", 0.5214, 0.8225, 0.8242], ["B", 0.4656, 0.3709, 0.6291], ["O", 0.5938, 0.471, 0.6179], ["B", 0.9492, 0.0117, 0.8674], ["O", 0.5055, 0.7062, 0.3232], ["B", 0.7932, 0.1749, 0.3758], ["B", 0.8557, 0.9859, 0.395], ["O", 0.025, 0.2563, 0.7462], ["O", 0.6871, 0.7096, 0.8705], ["B", 0.8163, 0.7486, 0.8587], ["B", 0.5651, 0.9168, 0.6712], ["O", 0.2039, 0.0729, 0.6296], ["O", 0.5326, 0.089, 0.8537], ["O", 0.9375, 0.0484, 0.2872], ["O", 0.654, 0.0402, 0.791], ["O", 0.1838, 0.6425, 0.5485], ["O", 0.8556, 0.1037, 0.3871], ["O", 0.4597, 0.8866, 0.5755], ["B", 0.3088, 0.5031, 0.7612], ["O", 0.4415, 0.2413, 0.6232], ["O", 0.0031, 0.6664, 0.5126], ["B", 0.8118, 0.0701, 0.6843], ["O", 0.9975, 0.8554, 0.6326], ["B", 0.2029, 0.5696, 0.3218], ["O", 0.6054, 0.4689, 0.4333], ["O", 0.7707, 0.2004, 0.8518], ["O", 0.9114, 0.1964, 0.6711], ["O", 0.317, 0.8998, 0.817], ["O", 0.6122, 0.279, 0.4042], ["O", 0.3616, 0.0122, 0.6033], ["B", 0.8804, 0.1827, 0.8447], ["B", 0.1478, 0.4223, 0.4457], ["O", 0.8129, 0.5099, 0.4636], ["B", 0.308, 0.4284, 0.5033], ["O", 0.3348, 0.4438, 0.7231], ["O", 0.0895, 0.7807, 0.8594], ["O", 0.2095, 0.1231, 0.407], ["O", 0.109, 0.9744, 0.4728], ["O", 0.6635, 0.8517, 0.7579], ["O", 0.5433, 0.1811, 0.2338], ["O", 0.7004, 0.6384, 0.6803], ["O", 0.7926, 0.6939, 0.4305], ["B", 0.4766, 0.8855, 0.4603], ["O", 0.4739, 0.49, 0.305], ["B", 0.4572, 0.6861, 0.8162], ["B", 0.0064, 0.3915, 0.3686], ["O", 0.9327, 0.5887, 0.2536], ["O", 0.6808, 0.037, 0.6784], ["B", 0.1949, 0.9401, 0.2368], ["B", 0.5603, 0.5981, 0.8744], ["O", 0.5349, 0.4874, 0.9005], ["B", 0.1745, 0.0031, 0.4284], ["O", 0.2091, 0.9119, 0.4105], ["O", 0.0015, 0.2879, 0.8308], ["B", 0.8079, 0.0009, 0.2719], ["B", 0.4003, 0.9973, 0.8516], ["O", 0.4534, 0.6007, 0.8522], ["B", 0.6421, 0.7788, 0.3152], ["O", 0.0106, 0.6344, 0.7909], ["O", 0.5606, 0.8234, 0.6388], ["O", 0.7868, 0.0577, 0.2311], ["O", 0.6911, 0.9012, 0.293], ["O", 0.8251, 0.6261, 0.6117], ["O", 0.074, 0.3671, 0.4048], ["O", 0.3588, 0.293, 0.3544], ["O", 0.5584, 0.0177, 0.4742], ["O", 0.3642, 0.3946, 0.6419], ["B", 0.0092, 0.0451, 0.3271], ["B", 0.2813, 0.3912, 0.678], ["O", 0.2949, 0.5212, 0.531], ["O", 0.2722, 0.0611, 0.2306], ["B", 0.1577, 0.0292, 0.5176], ["B", 0.4607, 0.0062, 0.578], ["B", 0.8599, 0.1317, 0.5748], ["B", 0.5975, 0.2901, 0.2641], ["O", 0.2098, 0.7985, 0.709], ["O", 0.6554, 0.1105, 0.3731], ["O", 0.736, 0.3743, 0.2607], ["O", 0.6627, 0.7263, 0.489], ["B", 0.806, 0.6881, 0.3125], ["O", 0.3769, 0.8555, 0.4267], ["B", 0.99, 0.7232, 0.2623], ["O", 0.8502, 0.9839, 0.7045], ["B", 0.7795, 0.8769, 0.7345], ["O", 0.3026, 0.9731, 0.8883], ["B", 0.8402, 0.3063, 0.531], ["O", 0.897, 0.2577, 0.5651], ["O", 0.3942, 0.3841, 0.5158], ["B", 0.5564, 0.3317, 0.4352], ["B", 0.649, 0.1079, 0.832], ["O", 0.4529, 0.8997, 0.6955], ["O", 0.9284, 0.7771, 0.2898], ["B", 0.0321, 0.266, 0.6953], ["O", 0.9151, 0.8805, 0.8643], ["B", 0.0971, 0.964, 0.6071], ["B", 0.3412, 0.9436, 0.4064], ["O", 0.895, 0.4403, 0.5311], ["O", 0.2011, 0.4387, 0.7929], ["B", 0.5664, 0.1499, 0.3882], ["O", 0.5617, 0.7528, 0.5584], ["O", 0.4583, 0.2473, 0.4679], ["O", 0.8491, 0.5975, 0.7267], ["B", 0.3762, 0.261, 0.501], ["O", 0.3975, 0.9084, 0.2762], ["B", 0.0802, 0.6695, 0.5528], ["O", 0.9474, 0.9682, 0.3683], ["O", 0.1461, 0.1248, 0.3235], ["O", 0.1349, 0.5163, 0.4734], ["O", 0.8626, 0.0563, 0.8543], ["B", 0.8115, 0.5018, 0.2773], ["B", 0.9557, 0.7289, 0.6137], ["O", 0.2682, 0.6573, 0.6823], ["B", 0.2393, 0.1775, 0.3611], ["B", 0.7937, 0.6771, 0.717], ["O", 0.0306, 0.5603, 0.7128], ["B", 0.4212, 0.5689, 0.3191], ["H", 0.4442, 0.1366, 0.2343], ["H", 0.4619, 0.7794, 0.2149], ["H", 0.4771, 0.9702, 0.258], ["H", 0.8698, 0.1304, 0.2181], ["H", 0.1877, 0.2807, 0.8907], ["H", 0.2627, 0.4264, 0.8703], ["H", 0.4367, 0.4246, 0.9009], ["H", 0.1261, 0.0567, 0.8937]]}, "structure_after_r2scan": {"lattice_angstrom": [[11.424, 0.0, 0.0], [-5.712, 9.894, 0.0], [0.0, 0.0, 27.157]], "sites_fractional": [["W", 0.0904, 0.5532, 0.0624], ["Se", 0.757, 0.2201, 0.0011], ["Se", 0.757, 0.2197, 0.1244], ["W", 0.2569, 0.8864, 0.0622], ["Se", 0.9231, 0.5527, 0.001], ["Se", 0.924, 0.5534, 0.124], ["W", 0.0909, 0.0539, 0.0625], ["Se", 0.7562, 0.7193, 0.0013], ["Se", 0.7574, 0.7199, 0.1244], ["W", 0.2571, 0.3865, 0.0627], ["Se", 0.9233, 0.0532, 0.0011], ["Se", 0.9242, 0.0538, 0.124], ["W", 0.4235, 0.72, 0.0629], ["Se", 0.0908, 0.3865, 0.0009], ["Se", 0.0904, 0.387, 0.1241], ["W", 0.4236, 0.2197, 0.0629], ["Se", 0.09, 0.8868, 0.0008], ["Se", 0.0899, 0.8864, 0.1234], ["W", 0.5904, 0.553, 0.0631], ["Se", 0.2577, 0.2204, 0.0011], ["Se", 0.257, 0.2198, 0.1244], ["W", 0.7568, 0.8863, 0.0628], ["Se", 0.4242, 0.5537, 0.0018], ["Se", 0.4234, 0.5532, 0.1245], ["W", 0.5908, 0.0532, 0.0626], ["Se", 0.2573, 0.7197, 0.0008], ["Se", 0.2564, 0.7201, 0.124], ["W", 0.757, 0.3862, 0.0628], ["Se", 0.4244, 0.0536, 0.001], ["Se", 0.4235, 0.0522, 0.1237], ["W", 0.9232, 0.7196, 0.0624], ["Se", 0.5903, 0.3863, 0.0016], ["Se", 0.5904, 0.386, 0.1246], ["W", 0.9238, 0.2205, 0.0626], ["Se", 0.5904, 0.8862, 0.0011], ["Se", 0.5898, 0.8863, 0.1243], ["B", 0.94, 0.5617, 0.4857], ["O", 0.5252, 0.1379, 0.5522], ["B", 0.4318, 0.3429, 0.2949], ["O", 0.5183, 0.8197, 0.4862], ["B", 0.0936, 0.3668, 0.7791], ["O", 0.7403, 0.5062, 0.3125], ["B", 0.25, 0.6078, 0.5073], ["O", 0.2442, 0.688, 0.3105], ["O", 0.1245, 0.1477, 0.8707], ["B", 0.2061, 0.7754, 0.6983], ["O", 0.5071, 0.3189, 0.2623], ["B", 0.5478, 0.8625, 0.5967], ["O", 0.8032, 0.8162, 0.7335], ["B", 0.3595, 0.7814, 0.286], ["B", 0.3289, 0.1253, 0.6226], ["O", 0.8662, 0.3128, 0.3732], ["B", 0.0208, 0.7296, 0.8291], ["O", 0.0654, 0.4979, 0.3452], ["O", 0.7056, 0.6842, 0.3337], ["O", 0.4317, 0.0787, 0.3962], ["O", 0.2457, 0.388, 0.4647], ["B", 0.7534, 0.7932, 0.4556], ["B", 0.7542, 0.58, 0.4438], ["O", 0.3046, 0.4104, 0.8967], ["B", 0.2535, 0.8984, 0.8592], ["O", 0.8248, 0.0299, 0.5726], ["B", 0.6179, 0.1544, 0.5174], ["O", 0.2042, 0.3778, 0.665], ["O", 0.09, 0.7599, 0.2401], ["B", 0.9949, 0.6764, 0.7397], ["O", 0.265, 0.492, 0.3274], ["O", 0.0881, 0.7398, 0.5863], ["O", 0.7805, 0.9126, 0.4337], ["O", 0.3979, 0.7393, 0.2449], ["B", 0.5929, 0.7888, 0.518], ["O", 0.4139, 0.6923, 0.777], ["O", 0.2886, 0.1646, 0.5297], ["O", 0.0749, 0.9865, 0.5556], ["O", 0.8921, 0.6971, 0.8407], ["B", 0.6475, 0.959, 0.7845], ["O", 0.7304, 0.2807, 0.5145], ["B", 0.7347, 0.5823, 0.6309], ["B", 0.3809, 0.9046, 0.6949], ["O", 0.6004, 0.8628, 0.82], ["B", 0.4965, 0.3874, 0.6331], ["O", 0.6277, 0.4618, 0.6164], ["B", 0.9937, 0.0533, 0.8601], ["O", 0.4911, 0.6679, 0.3349], ["B", 0.7881, 0.1764, 0.3793], ["B", 0.8531, 0.9876, 0.3942], ["O", 0.055, 0.2939, 0.7365], ["O", 0.7319, 0.7525, 0.8718], ["B", 0.8585, 0.7899, 0.8579], ["B", 0.6138, 0.9977, 0.67], ["O", 0.1965, 0.0893, 0.6298], ["O", 0.5592, 0.1328, 0.8616], ["O", 0.9109, 0.0121, 0.2832], ["O", 0.6614, 0.082, 0.7938], ["O", 0.2218, 0.6864, 0.5369], ["O", 0.8496, 0.101, 0.3809], ["O", 0.4799, 0.9239, 0.5783], ["B", 0.3285, 0.5629, 0.761], ["O", 0.4369, 0.2499, 0.6298], ["O", 0.0252, 0.6863, 0.5033], ["B", 0.857, 0.1196, 0.6681], ["O", 0.0053, 0.8616, 0.6285], ["B", 0.1955, 0.5618, 0.3277], ["O", 0.619, 0.4869, 0.4415], ["O", 0.7967, 0.224, 0.8569], ["O", 0.9726, 0.2367, 0.6559], ["O", 0.3707, 0.8978, 0.8446], ["O", 0.6194, 0.2956, 0.4084], ["O", 0.3519, 0.02, 0.61], ["B", 0.9064, 0.2134, 0.8413], ["B", 0.1725, 0.4422, 0.4449], ["O", 0.8408, 0.5321, 0.4526], ["B", 0.3285, 0.4509, 0.5047], ["O", 0.3739, 0.5153, 0.7244], ["O", 0.1239, 0.8023, 0.8618], ["O", 0.2086, 0.1402, 0.3959], ["O", 0.1068, 0.0582, 0.4729], ["O", 0.6848, 0.9375, 0.739], ["O", 0.5232, 0.1249, 0.2408], ["O", 0.7242, 0.6545, 0.6694], ["O", 0.8009, 0.7142, 0.4368], ["B", 0.5027, 0.9264, 0.4761], ["O", 0.4429, 0.4675, 0.2928], ["B", 0.507, 0.73, 0.8136], ["B", 0.0036, 0.393, 0.3772], ["O", 0.9138, 0.54, 0.2563], ["O", 0.7357, 0.1152, 0.6655], ["B", 0.1732, 0.8892, 0.2362], ["B", 0.607, 0.6379, 0.8725], ["O", 0.5797, 0.5312, 0.9009], ["B", 0.1779, 0.0519, 0.433], ["O", 0.2206, 0.9587, 0.4361], ["O", 0.0126, 0.3204, 0.8196], ["B", 0.7756, 0.9598, 0.2753], ["B", 0.4298, 0.034, 0.8596], ["O", 0.5043, 0.633, 0.8437], ["B", 0.6265, 0.7387, 0.3235], ["O", 0.0521, 0.6931, 0.7853], ["O", 0.5919, 0.8849, 0.6442], ["O", 0.733, 0.0056, 0.237], ["O", 0.6736, 0.8628, 0.3035], ["O", 0.8556, 0.6266, 0.6067], ["O", 0.0725, 0.367, 0.4126], ["O", 0.3568, 0.2523, 0.3308], ["O", 0.6065, 0.0572, 0.486], ["O", 0.4353, 0.4511, 0.6531], ["B", 0.9904, 0.0209, 0.3222], ["B", 0.3349, 0.4456, 0.6813], ["O", 0.3274, 0.5573, 0.527], ["O", 0.2569, 0.0086, 0.2308], ["B", 0.1568, 0.0698, 0.5195], ["B", 0.4523, 0.0265, 0.5812], ["B", 0.8708, 0.1329, 0.548], ["B", 0.5797, 0.2539, 0.2566], ["O", 0.2723, 0.9073, 0.7177], ["O", 0.6502, 0.1153, 0.3798], ["O", 0.7183, 0.3237, 0.2635], ["O", 0.6806, 0.753, 0.4983], ["B", 0.7844, 0.6418, 0.3127], ["O", 0.3861, 0.9037, 0.4546], ["B", 0.9692, 0.675, 0.2633], ["O", 0.8702, 0.0132, 0.6856], ["B", 0.7846, 0.9193, 0.7184], ["O", 0.3114, 0.0356, 0.8738], ["B", 0.8641, 0.3272, 0.5129], ["O", 0.9201, 0.245, 0.523], ["O", 0.407, 0.4015, 0.5216], ["B", 0.5671, 0.3498, 0.4402], ["B", 0.6713, 0.1434, 0.8383], ["O", 0.51, 0.0042, 0.6932], ["O", 0.9056, 0.7297, 0.2896], ["B", 0.0807, 0.3055, 0.6864], ["O", 0.9606, 0.9217, 0.8589], ["B", 0.0939, 0.9809, 0.6054], ["B", 0.3481, 0.9813, 0.428], ["O", 0.9553, 0.457, 0.5043], ["O", 0.2075, 0.4904, 0.7846], ["B", 0.5681, 0.1632, 0.3949], ["O", 0.5763, 0.783, 0.5676], ["O", 0.4641, 0.2635, 0.4713], ["O", 0.8686, 0.6521, 0.7315], ["B", 0.3877, 0.2783, 0.5066], ["O", 0.4159, 0.9093, 0.3032], ["B", 0.112, 0.703, 0.5417], ["O", 0.9364, 0.959, 0.3669], ["O", 0.1264, 0.0957, 0.314], ["O", 0.196, 0.5669, 0.4608], ["O", 0.9012, 0.0928, 0.8498], ["B", 0.7909, 0.4539, 0.2783], ["B", 0.979, 0.7418, 0.6069], ["O", 0.3141, 0.7712, 0.6762], ["B", 0.2312, 0.1609, 0.3467], ["B", 0.8016, 0.71, 0.7099], ["O", 0.0743, 0.6816, 0.7004], ["B", 0.3995, 0.5409, 0.3186], ["H", 0.4252, 0.0861, 0.2359], ["H", 0.4796, 0.8098, 0.2299], ["H", 0.487, 0.9783, 0.283], ["H", 0.8066, 0.078, 0.2191], ["H", 0.2323, 0.3222, 0.8864], ["H", 0.3088, 0.4737, 0.8723], ["H", 0.4822, 0.4659, 0.9003], ["H", 0.1817, 0.1083, 0.8764]]}, "definitions": "The barrier for holes is the channel's valence edge less the insulator's, and that for electrons is the insulator's conduction edge less the channel's. By our own rule, the glass's valence edge passes over one filled level for every 20 anions, which in oxides usually puts it 0.2 to 0.7 eV under the highest, and with nitrogen can put it further. Its conduction edge passes over up to as many empty levels that are spread over fewer than ten atoms.", "run_times": ["r²SCAN and HSE06 on the channel in our DFT code, 2 runs (3 to 12 atoms): 24 to 45 s each on 16 vCPUs (AMD EPYC, Intel Xeon).", "melt, quench and vibrations of the glass with PET-MAD, 6 runs (130 atoms): 1,594 to 1,760 s each on 4 vCPUs (Intel Xeon).", "r²SCAN relaxation of the glass in our DFT code, 6 runs (130 atoms): 505 to 1,236 s each on 16 vCPUs (AMD EPYC, Intel Xeon).", "levels of the glass in our DFT code, once with HSE06 and twice with dielectric-dependent PBE0, 6 runs (130 atoms): 222 to 370 s each on 16 vCPUs (AMD EPYC, Intel Xeon).", "melt and quench of the film with PET-MAD, 16 runs (167 atoms): 1,559 to 3,298 s each on 4 vCPUs (AMD EPYC, Intel Xeon).", "relaxation of the sheet on the film with PET-MAD and D3, 16 runs (203 atoms): 525 to 1,056 s each on 4 vCPUs (AMD EPYC).", "r²SCAN+rVV10 relaxation of the stack in our DFT code, 16 runs (203 atoms): 72 to 227 s each on 16 vCPUs (AMD EPYC, Intel Xeon)."]}